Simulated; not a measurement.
{"formula": "C10H13BrO4S", "space_group": "P-1", "property": "refractive index and optical absorption", "method": {"name": "r²SCAN+rVV10 by independent particles, moved to HSE06's gap, without excitons, local fields, phonons or spin–orbit coupling", "program": "dft", "known_error": "In our tests on three crystals of molecules or rare-gas atoms the refractive index was 6 to 9% too high, partly because their relaxed cells are denser than the measured ones."}, "notes": ["Local fields, which are strong in a molecule or a molecular ion, would lower the index most along its bonds, and can halve the birefringence, though they hardly changed a carbonate's.", "The onsets rest on HSE06's gap, which is too narrow in such crystals, and leave out excitons, which lower a real edge and so take back much of that error, or reverse it. In our two tests, that gap lay 0.3 and 0.4 eV above the measured edge of absorption.", "Coordinates of k are in the reciprocal axes of the conventional cell.", "The remaining notes are on the crystal's structure and ground state.", "In a crystal of molecules, the gap in r²SCAN+rVV10 was typically 35 to 45% narrower than by G₀W₀ in our tests."], "structure": {"cell": {"a": 5.985, "b": 9.065, "c": 10.554, "alpha": 88.83, "beta": 85.99, "gamma": 77.58}, "sites": [["C", "2i", 0.0289, 0.2569, 0.4016], ["C", "2i", 0.0457, 0.6648, 0.8235], ["C", "2i", 0.072, 0.7618, 0.4645], ["C", "2i", 0.1512, 0.6823, 0.6906], ["C", "2i", 0.1862, 0.7446, 0.0096], ["C", "2i", 0.2734, 0.8336, 0.4636], ["C", "2i", 0.2798, 0.665, 0.1271], ["C", "2i", 0.3283, 0.8565, 0.9603], ["C", "2i", 0.3392, 0.7741, 0.692], ["C", "2i", 0.3916, 0.8401, 0.5653], ["H", "2i", 0.0591, 0.1721, 0.5934], ["H", "2i", 0.0053, 0.7987, 0.0251], ["H", "2i", 0.1191, 0.1467, 0.364], ["H", "2i", 0.1248, 0.6515, 0.4177], ["H", "2i", 0.1523, 0.3298, 0.4003], ["H", "2i", 0.1696, 0.5917, 0.1661], ["H", "2i", 0.2898, 0.7489, 0.1977], ["H", "2i", 0.2979, 0.9551, 0.0222], ["H", "2i", 0.3308, 0.8798, 0.3744], ["H", "2i", 0.4517, 0.5973, 0.1052], ["H", "2i", 0.4946, 0.7065, 0.73], ["H", "2i", 0.4622, 0.107, 0.4415], ["H", "2i", 0.5109, 0.8041, 0.9526], ["O", "2i", 0.0129, 0.9881, 0.8076], ["O", "2i", 0.1571, 0.3185, 0.1499], ["O", "2i", 0.2076, 0.6334, 0.9086], ["O", "2i", 0.4074, 0.037, 0.7747], ["S", "2i", 0.2595, 0.933, 0.8065], ["Br", "2i", 0.3047, 0.4707, 0.6419]], "relaxed_in": "r²SCAN+rVV10", "starting_structure": "a measured one from the Crystallography Open Database"}, "values": {"refractive_index_at_long_wavelengths": 1.7, "electronic_permittivity": 2.9, "refractive_index_at_589_nm": 1.73, "refractive_index_at_589_nm_by_polarisation": {"at 43° from b": 1.67, "at 30° from a": 1.73, "at 37° from c": 1.78}, "birefringence_at_long_wavelengths": 0.094, "birefringence_at_589_nm": 0.11, "abbe_number": 39, "onset_of_direct_absorption_at_1_per_μm_eV": 4.79, "onset_above_band_gap_eV": 0.09, "onset_of_direct_absorption_at_10_per_μm_eV": 4.83, "direct_absorption_at_589_nm_per_μm": 0, "efficiency_of_an_ideal_solar_cell_0.5_μm_thick_by_direct_absorption_percent": 0.0}, "ground_state": {"method": "r²SCAN+rVV10", "program": "dft", "energy_above_hull_meV_per_atom": 228, "magnetic_order": "none"}, "notes_on_the_results": {"notes": ["Every transition is moved up by 0.98 eV, which makes the least direct gap 4.79 eV, as in HSE06. The band gap in HSE06 is 4.71 eV, and without phonons nothing is absorbed between the two.", "The transition across r²SCAN+rVV10's least direct gap, at a point near k = (0.23, 0.18, 0.43), is weak: its Kane energy 2|p|²/m is 0.38 eV, as a mean over polarisations. The first transition at that point whose mean Kane energy is 1 eV or more lies 1.35 eV higher. But absorption is strong just above that gap, so the transition across the least direct gap doesn't describe the edge.", "Some polarisation reaches 1 per μm at 4.79 eV, and at 4.88 eV all of them do, a spread of 0.08 eV. The first polarisation lies at 36° from b and the last at 16° from a, 82° apart.", "Up to 12 eV, the mean ε₂, smoothed by 0.1 eV, has 5 peaks, of which the lowest in energy and the most prominent are 1.0 at 4.9 eV, 2.8 at 6.2 eV, 1.4 at 7.7 eV and 2.5 at 9.8 eV."]}, "run_times": {"this_property": ["HSE06 single point with band energies (58 atoms, 12 k-points, bands at 5 k-points): 29 s on 16 vCPUs (AMD EPYC).", "r²SCAN+rVV10 single point with independent-particle optics (58 atoms, 36 k-points, 18-point k-mesh for the optics, 227 bands, k·p interpolation between the k-points): 2.1 min on 16 vCPUs (Intel Xeon).", "r²SCAN+rVV10 single point with independent-particle optics (58 atoms, 36 k-points, 1 k-point for the optics, 87 empty bands): 89 s on 16 vCPUs (Intel Xeon).", "Together these used 65 vCPU-minutes."]}}